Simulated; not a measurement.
{"formula": "RbHSO4", "space_group": "P2_1/c", "property": "dielectric response", "method": {"name": "r²SCAN perturbation theory, at 0 K", "program": "dft"}, "notes": ["Harmonic stretches of bonds to H lie several per cent above the real ones.", "Any group that turns in the real crystal, and would add to the static permittivity, is held here in one orientation.", "The indices and the reflectance, at normal incidence, hold well below the gap and above the vibrations, and the polarisability is by Clausius and Mossotti's relation. A single permittivity is a mean over directions, and the single index and the reflectance follow from the mean electronic permittivity. The principal indices are listed lowest first, and the birefringence is their spread.", "Tensors have x along a and y in the plane of a and b, and a Born tensor is that of the atom at its site's listed position, with a row for each direction of the field. An element's sites are numbered in the structure's order.", "The listed frequencies are harmonic, at Γ and transverse, with each degenerate set given once. Stability away from Γ wasn't calculated.", "The remaining notes are on the crystal's structure and ground state.", "The gap in r²SCAN is typically 20 to 30% too narrow, by our tests."], "structure": {"cell": {"a": 7.435, "b": 7.801, "c": 7.492, "beta": 108.77}, "sites": [["Rb", "4e", 0.201, 0.1256, 0.1968], ["H", "4e", 0.3836, 0.6971, 0.932], ["S", "4e", 0.2505, 0.6242, 0.2077], ["O", "4e", 0.097, 0.7532, 0.6334], ["O", "4e", 0.2028, 0.0126, 0.816], ["O", "4e", 0.3302, 0.559, 0.0649], ["O", "4e", 0.4245, 0.7278, 0.3428]], "relaxed_in": "r²SCAN", "starting_structure": "a calculated one from the Materials Cloud three-dimensional crystals database, as copied in the data set Massive Atomic Diversity"}, "values": {"static_permittivity": 5.48, "electronic_permittivity": 2.21, "ionic_permittivity": 3.27, "refractive_index": 1.49, "principal_refractive_indices": [1.463, 1.485, 1.511], "birefringence": 0.049, "reflectance_below_the_gap": 0.038, "electronic_polarisability_Å3_per_formula_unit": 7.06, "static_permittivity_tensor": [[5.43, 0, -0.52], [0, 5.35, 0], [-0.52, 0, 5.66]], "electronic_permittivity_tensor": [[2.19, 0, -0.07], [0, 2.21, 0], [-0.07, 0, 2.23]], "born_charges_e": [{"site": "Rb", "mean": 1.28, "tensor": [[1.31, -0.01, -0.01], [-0.04, 1.31, 0], [0, -0.05, 1.23]]}, {"site": "H", "mean": 0.78, "tensor": [[0.52, 0.31, -0.34], [0.32, 0.78, -0.44], [-0.54, -0.67, 1.04]]}, {"site": "S", "mean": 3.24, "tensor": [[3.17, -0.16, -0.29], [0.12, 3.16, -0.1], [-0.15, 0.22, 3.39]]}, {"site": "O1", "mean": -1.27, "tensor": [[-1.37, -0.46, -0.21], [-0.37, -1.34, -0.26], [-0.23, -0.26, -1.08]]}, {"site": "O2", "mean": -1.29, "tensor": [[-1.08, 0.31, 0.32], [0.35, -1.55, -0.46], [0.28, -0.36, -1.22]]}, {"site": "O3", "mean": -1.43, "tensor": [[-1.41, 0.14, 0.69], [0.08, -1.11, -0.05], [0.82, -0.06, -1.77]]}, {"site": "O4", "mean": -1.33, "tensor": [[-1.14, -0.09, -0.16], [-0.16, -1.25, -0.59], [-0.18, -0.79, -1.58]]}], "infrared_active_frequencies_cm-1": [62, 66, 69, 73, 74, 85, 89, 98, 100, 105, 113, 127, 134, 197, 201, 407, 416, 429, 465, 563, 564, 576, 583, 594, 598, 843, 855, 890, 903, 1028, 1061, 1180, 1184, 1241, 1255, 1328, 1328, 2906, 2989], "permittivity_that_each_adds": [0.09, 0.12, 0.07, 0.12, 0.07, 0.05, 0.49, 0.23, 0.75, 0.3, 0.06, 0.05, 0.01, 0.31, 0.03, 0.01, 0.0, 0.01, 0.0, 0.05, 0.0, 0.0, 0.01, 0.04, 0.01, 0.01, 0.05, 0.02, 0.01, 0.06, 0.01, 0.0, 0.07, 0.05, 0.02, 0.0, 0.02, 0.04, 0.02], "other_optical_frequencies_cm-1": [46, 50, 55, 57, 59, 65, 68, 76, 78, 86, 103, 106, 108, 112, 124, 127, 191, 198, 409, 413, 427, 463, 567, 571, 579, 585, 595, 597, 848, 850, 891, 901, 1027, 1070, 1191, 1191, 1229, 1261, 1322, 1345, 2903, 2988], "highest_polar_longitudinal_frequency_cm-1": 3021}, "measured": ["Measured: refractive index 1.473.", "Measured: refractive index 1.473 (at 589 nm, only one index listed).", "Measured: static permittivity 10 (298 K, eps33, at 100 kHz).", "Measured: static permittivity 8 (298 K, eps22, at 100 kHz).", "Measured: static permittivity 7 (298 K, epsilon11 component, at 100 kHz)."], "ground_state": {"method": "r²SCAN", "program": "dft", "energy_above_hull_meV_per_atom": 0, "magnetic_order": "none"}, "notes_on_the_results": {"notes": ["Of the 3.27 that the ions add to the mean permittivity, 0.75 comes from the vibration at 100 cm⁻¹ (kinetic energy 46% Rb, 41% O and 13% S), 0.49 from that at 89 cm⁻¹ (48% Rb, 38% O and 13% S) and 0.31 from that at 197 cm⁻¹ (87% O). The lowest vibration that adds 0.1 or more is at 66 cm⁻¹ (82% Rb and 13% O), and adds 0.12. The polar vibrations' mean frequency, weighted by what each adds and taken over inverse squares, is 104 cm⁻¹. That leaves out those under 66 cm⁻¹, which together add only 0.09.", "The lowest optical vibration's kinetic energy is 68% O and 24% Rb, and the highest one's 93% H.", "The structure's symmetry forbids piezoelectricity."], "on_the_method": {"known_error": "In our tests against measurements, in r²SCAN, electronic permittivities of main-group and closed-shell compounds were typically 4% too high (65 crystals), and static ones under 20 were 4% off (85, mostly measured at room temperature), but no tested crystal was molecular or hydrogen-bonded."}}, "run_times": {"this_property": ["r²SCAN DFPT Γ-point phonons, permittivity and Born charges with their ground state (28 atoms, 3×3×3 k-mesh, further k-points of its own for the field's response): 53 s on 16 vCPUs (Intel Xeon)."]}}